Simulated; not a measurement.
{"formula": "KSnCl3", "space_group": "R3c", "property": "Bader charges", "method": {"name": "r²SCAN+rVV10, with Bader's analysis of the density", "program": "our DFT code", "known_error": "In our tests on over 100 crystals, our DFT code's and VASP's mean charges of an element differed by 0.01 e in the median, and by about 0.3 e at most, in perchlorates, where our DFT code's match a calculation with all the electrons."}, "notes": ["A Bader charge is not an oxidation state: in a salt it's usually smaller, and in an alloy it also counts how the atoms share the space.", "Our own script averages the atoms' charges, and gives any maximum of the density on a bond between two like atoms of a non-metal or metalloid to those atoms.", "The values leave out spin–orbit coupling.", "The remaining notes are on the crystal's structure and ground state.", "The gap of a halide in r²SCAN+rVV10 is typically 25 to 35% too narrow, by our tests.", "With spin–orbit coupling a gap in r²SCAN+rVV10 is usually too narrow, so it needn't be nearer the real one than the gap without."], "caution": "The crystal's structure or ground state is in some doubt; see the notes after the results.", "values": {"mean_charges_e": {"K": 0.88, "Sn": 1.3, "Cl": -0.72}, "mean_basin_volumes_Å3": {"K": 22.7, "Sn": 26.2, "Cl": 34.2}}, "structure": {"cell": {"a": 8.018, "c": 16.477}, "sites": [["K", "6a", 0, 0, 0], ["Sn", "6a", 0, 0, 0.244], ["Cl", "18b", 0.0834, 0.4, 0.3168]], "relaxed_in": "r²SCAN+rVV10", "starting_structure": "a calculated one, made by putting other elements into a structure from the Materials Project or the Crystallography Open Database and relaxing it with the learned potential PET-OMat"}, "ground_state": {"method": "r²SCAN+rVV10", "program": "our DFT code", "energy_above_hull_meV_per_atom": 26, "magnetic_order": "none"}, "notes_on_the_results": {"notes": ["The remaining notes are on the crystal's structure and ground state.", "The crystal's relaxation moved far from the starting structure.", "Another structure of this formula, one built by analogy in space group Pnma, lies 24 meV per atom below the crystal."]}, "run_times": {"this_property": ["Our DFT code, r²SCAN+rVV10 single point with Bader charges (10 atoms, 175 k-points): 33 s on 4 vCPUs (Intel Xeon)."]}}